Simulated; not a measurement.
{"formula": "CrO(PO4)", "space_group": "P-1", "property": "refractive index and optical absorption", "method": {"name": "r²SCAN+U by independent particles, moved to HSE06's gap, without excitons, local fields, phonons or spin–orbit coupling", "program": "dft", "known_error": "We have no test on magnets, and in our tests on 54 other crystals with direct gaps over 1.2 eV, it missed the refractive index measured below the gap by 3% on average."}, "notes": ["In a magnet one shift for all transitions is crude, and those within an ion's own shell, which colour many such crystals, are missing.", "The onsets share the error of HSE06's gap. In our tests on 44 magnetic insulators of 3d metals, HSE06 missed the measured gap, mostly an edge of absorption, by 0.7 eV on average, and was usually too wide.", "The remaining notes are on the crystal's structure and ground state.", "In our tests on oxides, the gap in r²SCAN with a U missed measured ones by 0.5 eV on average, and was about as often too wide as too narrow.", "r²SCAN+U can choose the wrong magnetic order, or give one to a crystal that really has none."], "caution": "The crystal's structure or ground state is in some doubt; see the notes after the results.", "structure": {"cell": {"a": 6.898, "b": 7.202, "c": 7.195, "alpha": 86.93, "beta": 67.88, "gamma": 90.01}, "sites": [["Cr", "2i", 0.1893, 0.2799, 0.0438], ["Cr", "2i", 0.3021, 0.7838, 0.4415], ["P", "2i", 0.0394, 0.0901, 0.732], ["P", "2i", 0.4682, 0.4089, 0.264], ["O", "2i", -0.0054, 0.3621, 0.2009], ["O", "2i", 0.0428, 0.8196, 0.4213], ["O", "2i", 0.1169, 0.2502, 0.8213], ["O", "2i", 0.1371, 0.0248, 0.1043], ["O", "2i", 0.2276, 0.9674, 0.6299], ["O", "2i", 0.2896, 0.545, 0.3593], ["O", "2i", 0.3441, 0.4913, 0.8987], ["O", "2i", 0.3785, 0.2577, 0.172], ["O", "2i", 0.4596, 0.8806, 0.2482], ["O", "2i", 0.4692, 0.6897, 0.5755]], "relaxed_in": "r²SCAN+U (U = 1 eV on Cr)", "starting_structure": "a calculated one from the Alexandria database"}, "values": {"refractive_index_at_long_wavelengths": 1.99, "electronic_permittivity": 3.98, "refractive_index_at_589_nm": 2.07, "refractive_index_at_589_nm_by_polarisation": {"at 11° from b": 2.03, "at 21° from a": 2.05, "at 39° from c": 2.13}, "birefringence_at_long_wavelengths": 0.089, "birefringence_at_589_nm": 0.094, "abbe_number": 17, "onset_of_direct_absorption_at_1_per_μm_eV": 3.44, "onset_above_band_gap_eV": 0.03, "onset_of_direct_absorption_at_10_per_μm_eV": 3.97, "direct_absorption_at_589_nm_per_μm": 0, "efficiency_of_an_ideal_solar_cell_0.5_μm_thick_by_direct_absorption_percent": 1.4}, "ground_state": {"method": "r²SCAN+U", "program": "dft", "energy_above_hull_meV_per_atom": 35, "magnetic_order": "antiferromagnetic"}, "notes_on_the_results": {"notes": ["Every transition is moved up by 1.53 eV, which makes the least direct gap 3.44 eV, as in HSE06. That is also its band gap, to within 0.02 eV.", "The transition across r²SCAN+U's least direct gap is forbidden or nearly so: its Kane energy 2|p|²/m is under 0.01 eV. The first transition at that point whose mean Kane energy is 1 eV or more lies 2.88 eV higher.", "Some polarisation reaches 1 per μm at 3.44 eV, and at 3.52 eV all of them do, a spread of 0.08 eV. The first polarisation lies at 23° from a and the last at 58° from c, 78° apart.", "Up to 10 eV, the mean ε₂, smoothed by 0.1 eV, has peaks of 3.1 at 4.7 eV, 3.8 at 5.4 eV, 4.3 at 6.4 eV and 3.7 at 7.5 eV.", "The remaining notes are on the crystal's structure and ground state.", "Another structure of this formula, one from the Materials Project in space group P4/n, lies 8 meV per atom below the crystal."]}, "run_times": {"this_property": ["HSE06 single point with band energies (56 atoms, 12 k-points, bands at 9 k-points, spin-polarised): 1.8 min on 32 vCPUs (AMD EPYC).", "r²SCAN+U single point with independent-particle optics (56 atoms, 72 k-points, 386 bands, k·p interpolation between the k-points, spin-polarised): 4.8 min on 16 vCPUs (AMD EPYC).", "r²SCAN+U single point with independent-particle optics (56 atoms, 72 k-points, 1 k-point for the optics, 116 empty bands, spin-polarised): 5.5 min on 16 vCPUs (AMD EPYC).", "Together these used 3.7 vCPU-hours."]}}